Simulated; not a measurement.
{"title": "Te (adatom) + Si (top layer) → Te (top layer) + Si (adatom), on Si(001)-2×1, strained by −3.0% in its plane, with its path", "sort": "an adatom's exchange into the top layer", "process": "epitaxy on Si from the vapour, or its doping, pretreatment or contamination", "equation": "Te (adatom) + Si (top layer) → Te (top layer) + Si (adatom)", "surface": "Si(001)-2×1, strained by −3.0% in its plane: rows of dimers, eight to a cell. It is clean. Before the step it holds one adatom, in the lowest place that was found outside the top layer. The displaced atom ends wherever the lowest path that was found leaves it, which needn't be its own lowest place.", "series": [{"series": "an adatom's exchange into the top layer, as the dopant changes (crystal: Si; face: (001)-2×1; cover: none; strain: strained by −3.0% in its plane)", "what_changes": "the dopant", "here": "Te"}, {"series": "an adatom's exchange into the top layer, as the strain changes (dopant: Te; crystal: Si; face: (001)-2×1; cover: none)", "what_changes": "the strain", "here": "strained by −3.0% in its plane"}], "method": {"slab": "The slab has 7 atomic layers, and was built, before its strain, at the bulk's r²SCAN+rVV10 lattice constants. Its lowest two layers are held, as is the underside's ending of H. The top's reconstruction and cover were chosen, and weren't tested against others. For this record DFT relaxed all but the 64 held atoms of the slab's 145 (Si₁₁₂H₃₂Te), in a periodic cell of 14.91 by 14.91 Å at 90° (2.22 nm²) that is 25 Å high.", "dft": "Plane-wave PAW DFT in our DFT code, with a cutoff of 510 eV (around which the plane waves fade out), the single k-point (0.25, 0.25), Gaussian smearing of 0.02 eV and a dipole correction. Structures were converged on r²SCAN+rVV10's own forces, to 0.03 eV/Å unless a doubt says otherwise, by our optimiser, in which a learned potential only chooses the next point. Each energy is then a single point with a search for lower electronic states, magnetic ones included. The values in HSE06-D3(BJ), rev-vdW-DF2 and RPBE are such single points on r²SCAN+rVV10's structures, and not those methods' own minima or saddles. RPBE has no dispersion term, so can put a state that dispersion binds, as it does a large adsorbed molecule, far too high.", "search": "Paths were searched with the potential PET-MAD (PET-MAD-S 1.6, learned from r²SCAN without spin), with D3(BJ) added. It relaxed 32 chains of images to 8 given ends, and found 31 paths, repeats included. 7 of the lowest paths were then tried in DFT. The record gives one that runs downhill from the gas if there is one, and otherwise the lowest, preferring those without side reactions. Each saddle has a negative curvature in DFT, and was followed down on both sides. A lower path, or another reaction altogether, may exist.", "zero_point_terms": "They are harmonic, from the vibrations of 5 atoms at and around the reacting bonds, with all the others held. Each is for r²SCAN+rVV10's own states, and needn't suit a method whose value is between others. ", "warnings": "The optimiser's points go through the program's interface for dynamics, which can warn of a trajectory's energy whenever the search jumps to an unrelated structure. A real change of electronic state at a given structure shows against its single point, and is then listed as a doubt."}, "known_errors": ["This sort of step hasn't been checked against measurements. Where 17 of our saddles' energies from the gas were set against experiments, mostly for small molecules on silicon and metals, r²SCAN+rVV10 was off by 0.38 eV on average (70% of their mean size), and too low in 16. On the same structures the error was 0.30 eV (55%) in rev-vdW-DF2, 0.28 eV (51%) in RPBE.", "In 94 random steps of this kind, a second search with two to four times the tries found a path more than 0.1 eV lower, or one with no barrier, in 6, where barriers averaged 1.0 eV. Six slower ones hadn't ended, and neither search can find a mechanism that wasn't among its routes.", "On our structures, mostly of non-metals, VASP's single points repeated 133 of r²SCAN+rVV10's barriers to 0.008 eV on average (1% of their mean size), and 159 reaction energies to 0.012 eV (1%). A finer k-mesh moved such values by under 0.01 eV on average (under 1%), and by 0.17 eV at most.", "Energies are electronic ones, extrapolated to no smearing, with no zero-point, thermal or entropy terms and no spin–orbit coupling. They hold for this slab and coverage, and the slab's size wasn't varied for this case."], "doubts": ["Some of these results are doubtful; see the notes after them."], "reacting_bonds": {"site_and_mechanism": "the Te adatom takes a top Si atom's place, and pushes it out onto the surface"}, "outcome": "5 saddles were found on the path.", "values": [{"quantity": "barrier", "definition": "The energy of saddle 4 less that of the surface before the step. It's the path's largest rise from a minimum to a later saddle.", "eV": {"r²SCAN+rVV10": 1.82, "HSE06-D3(BJ)": 1.78, "rev-vdW-DF2": 1.52, "RPBE": 1.66}, "agreement": "The slab's 3 methods with dispersion span 0.30 eV, or 16% of r²SCAN+rVV10's value.", "zero_point_term_to_add_eV": {"r²SCAN+rVV10": -0.04}}, {"quantity": "reverse barrier", "definition": "The energy of saddle 4 less that of the path's end. It's the largest such rise on the way back from the path's end.", "eV": {"r²SCAN+rVV10": 0.81, "HSE06-D3(BJ)": 0.8, "rev-vdW-DF2": 0.72, "RPBE": 0.69}, "agreement": "The slab's 3 methods with dispersion span 0.09 eV, or 11% of r²SCAN+rVV10's value.", "zero_point_term_to_add_eV": {"r²SCAN+rVV10": -0.01}}, {"quantity": "reaction energy", "definition": "The energy of the path's end less that of the surface before the step. It's negative where the step releases energy. The product is the minimum in which this path ends, and may not be the lowest.", "eV": {"r²SCAN+rVV10": 1.01, "HSE06-D3(BJ)": 0.99, "rev-vdW-DF2": 0.8, "RPBE": 0.96}, "agreement": "The slab's 3 methods with dispersion agree on the sign, and span 0.21 eV, or 21% of r²SCAN+rVV10's value. RPBE, without dispersion, has the same sign as r²SCAN+rVV10.", "zero_point_term_to_add_eV": {"r²SCAN+rVV10": -0.03}}, {"quantity": "reaction energy to the lowest product found", "definition": "The same equation's energy, to the lowest product found, which DFT relaxed from a like state that this or another case had reached on the same face. This case's series take this value. In it Si11 is bonded to Si12, Si8 and Si24; Te145 is bonded to Si27, Si23 and Si12.", "eV": {"r²SCAN+rVV10": 0.26, "HSE06-D3(BJ)": 0.19, "rev-vdW-DF2": 0.16, "RPBE": 0.33}, "agreement": "The slab's 3 methods with dispersion agree on the sign, and span 0.10 eV, or 38% of r²SCAN+rVV10's value. RPBE, without dispersion, has the same sign as r²SCAN+rVV10."}], "rate_constants": {"about": "log₁₀ of rates in s⁻¹ over one saddle at one site, by harmonic transition-state theory. Each takes its method's energies, and r²SCAN+rVV10's quantum vibrations of the atoms that the zero-point terms cover, with those under 50 cm⁻¹ raised to that. The spread is that of the methods with dispersion. It isn't the whole error, since tunnelling, other paths, anharmonic motion and the other atoms' entropy are left out. None is given where a barrier is too low for the theory, or from a molecule that the method binds by under 3kT. They haven't been checked against measurements, and aren't rates of growth or etching.", "tables": [{"of": "From the surface before the step over saddle 4. ", "rates": [{"celsius": 400, "log10_per_second": {"r²SCAN+rVV10": -0.5, "HSE06-D3(BJ)": -0.3, "rev-vdW-DF2": 1.7, "RPBE": 0.7}, "spread_in_decades": 2.2}, {"celsius": 600, "log10_per_second": {"r²SCAN+rVV10": 2.6, "HSE06-D3(BJ)": 2.8, "rev-vdW-DF2": 4.3, "RPBE": 3.5}, "spread_in_decades": 1.7}, {"celsius": 800, "log10_per_second": {"r²SCAN+rVV10": 4.5, "HSE06-D3(BJ)": 4.7, "rev-vdW-DF2": 5.9, "RPBE": 5.3}, "spread_in_decades": 1.4}, {"celsius": 1000, "log10_per_second": {"r²SCAN+rVV10": 5.9, "HSE06-D3(BJ)": 6.0, "rev-vdW-DF2": 7.1, "RPBE": 6.5}, "spread_in_decades": 1.2}]}, {"of": "Backwards from the path's end over saddle 4. ", "rates": [{"celsius": 400, "log10_per_second": {"r²SCAN+rVV10": 6.8, "HSE06-D3(BJ)": 6.8, "rev-vdW-DF2": 7.4, "RPBE": 7.6}, "spread_in_decades": 0.6}, {"celsius": 600, "log10_per_second": {"r²SCAN+rVV10": 8.2, "HSE06-D3(BJ)": 8.2, "rev-vdW-DF2": 8.7, "RPBE": 8.8}, "spread_in_decades": 0.5}, {"celsius": 800, "log10_per_second": {"r²SCAN+rVV10": 9.0, "HSE06-D3(BJ)": 9.1, "rev-vdW-DF2": 9.4, "RPBE": 9.6}, "spread_in_decades": 0.4}, {"celsius": 1000, "log10_per_second": {"r²SCAN+rVV10": 9.6, "HSE06-D3(BJ)": 9.7, "rev-vdW-DF2": 10.0, "RPBE": 10.1}, "spread_in_decades": 0.4}]}]}, "notes": ["HSE06-D3(BJ)'s values are less sure, since the program warned of the surface before the step, saddle 1, saddle 2, saddle 3, saddle 4, saddle 5 and the path's end (dispersion reference change)."], "states": {"about": "All of these are r²SCAN+rVV10's, unless a key names another method. An atom's number is its place in the cell, and a bonded neighbour is any atom within about 1.3 times the sum of the covalent radii, which at a saddle can be a mere contact. Energies count from the surface before the step, with any arriving gas far away. An imaginary wavenumber is from DFT's curvature along a direction that the optimiser's model gave, so its size is a lower limit. Bader's charges are left out where their basins were doubtful, and on a slab with covalent bonds between like atoms, where their signs can mislead. Löwdin's are on another scale, and are too positive by the electrons that their orbitals miss, as their mean shows. A slab's gap and edges are those of the whole thin slab at its k-points, surface states and underside included, so they aren't the material's own. Those points omit Γ, so they can overstate even the slab's gap, and serve only to compare states. The dipole is the whole cell's, and is positive where its positive end is on top.", "in_order": [{"state": "the surface before the step", "is": "a minimum", "energy_eV": 0.0, "bonded_neighbours_Å": {"Si12": "Si28 2.31, Si24 2.31, Si11 2.34, Te145 2.50", "Te145": "Si12 2.50, Si11 2.54"}, "loewdin_charges_e": {"Si12": 0.09, "Te145": 0.01, "mean of all atoms": 0.04}, "gap_eV": {"r²SCAN+rVV10": 0.9, "HSE06-D3(BJ)": 1.3}, "band_edges_from_the_vacuum_eV": {"r²SCAN+rVV10": {"highest_filled": -5.41, "lowest_empty": -4.51}, "HSE06-D3(BJ)": {"highest_filled": -5.6, "lowest_empty": -4.3}}, "dipole_e_Å": -0.22}, {"state": "the path's start", "is": "a minimum", "energy_eV": 0.0}, {"state": "saddle 1", "is": "a saddle", "energy_eV": 0.87, "imaginary_wavenumber_per_cm": 77, "bonded_neighbours_Å": {"Si12": "Si28 2.29, Si11 2.29, Si24 2.31, Te145 2.54", "Te145": "Si12 2.54, Si16 2.96, Si11 3.05"}, "loewdin_charges_e": {"Si12": 0.1, "Te145": 0.02, "mean of all atoms": 0.04}, "gap_eV": {"r²SCAN+rVV10": 0.89, "HSE06-D3(BJ)": 1.28}, "dipole_e_Å": -0.23, "other_bonds_since_the_reactants": "Si16–Te145 formed"}, {"state": "intermediate 1", "is": "a minimum", "energy_eV": 0.43, "other_bonds_since_the_reactants": "Si16–Te145 formed, and Si11–Te145 parted"}, {"state": "saddle 2", "is": "a saddle", "energy_eV": 1.41, "imaginary_wavenumber_per_cm": 104, "bonded_neighbours_Å": {"Si12": "Si11 2.30, Si24 2.39, Te145 2.63", "Te145": "Si12 2.63, Si16 2.64, Si28 2.69"}, "loewdin_charges_e": {"Si12": -0.05, "Te145": 0.16, "mean of all atoms": 0.04}, "gap_eV": {"r²SCAN+rVV10": 0.64, "HSE06-D3(BJ)": 1.0}, "dipole_e_Å": -0.23, "other_bonds_since_the_reactants": "Si16–Te145 and Si28–Te145 formed, and Si11–Te145 and Si12–Si28 parted"}, {"state": "intermediate 2", "is": "a minimum", "energy_eV": 1.31, "other_bonds_since_the_reactants": "Si16–Te145 and Si28–Te145 formed, and Si11–Te145 and Si12–Si28 parted"}, {"state": "saddle 3", "is": "a saddle", "energy_eV": 1.78, "imaginary_wavenumber_per_cm": 37, "bonded_neighbours_Å": {"Si12": "Si11 2.36, Si8 2.51, Si24 2.85, Te145 2.69", "Te145": "Si28 2.57, Si12 2.69, Si24 2.74"}, "loewdin_charges_e": {"Si12": 0.04, "Te145": 0.14, "mean of all atoms": 0.04}, "gap_eV": {"r²SCAN+rVV10": 0.62, "HSE06-D3(BJ)": 0.94}, "dipole_e_Å": -0.24, "other_bonds_since_the_reactants": "Si8–Si12, Si24–Te145 and Si28–Te145 formed, and Si11–Te145 and Si12–Si28 parted"}, {"state": "intermediate 3", "is": "a minimum", "energy_eV": 1.77, "other_bonds_since_the_reactants": "Si8–Si12, Si24–Te145 and Si28–Te145 formed, and Si11–Te145, Si12–Si24 and Si12–Si28 parted"}, {"state": "saddle 4", "is": "a saddle", "energy_eV": 1.82, "imaginary_wavenumber_per_cm": 102, "bonded_neighbours_Å": {"Si12": "Si11 2.42, Si8 2.45, Si7 2.84, Te145 2.97", "Te145": "Si28 2.56, Si24 2.60, Si12 2.97"}, "loewdin_charges_e": {"Si12": 0.04, "Te145": 0.11, "mean of all atoms": 0.04}, "gap_eV": {"r²SCAN+rVV10": 0.58, "HSE06-D3(BJ)": 0.92}, "dipole_e_Å": -0.25, "other_bonds_since_the_reactants": "Si7–Si12, Si8–Si12, Si24–Te145 and Si28–Te145 formed, and Si11–Te145, Si12–Si24 and Si12–Si28 parted"}, {"state": "intermediate 4", "is": "a minimum", "energy_eV": 1.61, "other_bonds_since_the_reactants": "Si7–Si12, Si8–Si12, Si11–Si39, Si24–Te145 and Si28–Te145 formed, and Si11–Te145, Si12–Si24, Si12–Si28 and Si12–Te145 parted"}, {"state": "saddle 5", "is": "a saddle", "energy_eV": 1.64, "imaginary_wavenumber_per_cm": 64, "bonded_neighbours_Å": {"Si12": "Si7 2.39, Si8 2.47, Si11 2.60", "Te145": "Si28 2.51, Si24 2.56"}, "loewdin_charges_e": {"Si12": 0.0, "Te145": 0.07, "mean of all atoms": 0.04}, "gap_eV": {"r²SCAN+rVV10": 0.33, "HSE06-D3(BJ)": 0.63}, "dipole_e_Å": -0.27, "other_bonds_since_the_reactants": "Si7–Si12, Si8–Si12, Si24–Te145 and Si28–Te145 formed, and Si11–Te145, Si12–Si24, Si12–Si28 and Si12–Te145 parted"}, {"state": "the path's end", "is": "a minimum", "energy_eV": 1.01, "bonded_neighbours_Å": {"Si12": "Si7 2.29, Si8 2.29", "Te145": "Si28 2.59, Si24 2.61, Si11 2.73"}, "loewdin_charges_e": {"Si12": 0.09, "Te145": 0.28, "mean of all atoms": 0.04}, "gap_eV": {"r²SCAN+rVV10": 0.67, "HSE06-D3(BJ)": 1.05}, "dipole_e_Å": -0.22, "other_bonds_since_the_reactants": "Si7–Si12, Si8–Si12, Si24–Te145 and Si28–Te145 formed, and Si11–Si12, Si12–Si24, Si12–Si28 and Si12–Te145 parted"}]}, "structures": {"about": "Positions in Å of the reacting groups and the atoms that hold them, with the vacuum along +z. The slab is periodic in its plane, so two bonded atoms may be printed a cell apart. The minima and saddles are r²SCAN+rVV10's.", "the path's start": "Si7 7.92 3.72 15.55; Si8 10.12 3.67 14.76; Si11 8.07 7.46 15.03; Si12 10.40 7.45 15.07; Si16 10.11 11.24 14.76; Si24 11.11 5.57 13.93; Si28 11.11 9.34 13.94; Te145 9.24 7.45 17.29", "saddle 1": "Si7 7.96 3.70 15.56; Si8 10.16 3.63 14.78; Si11 8.26 7.56 14.85; Si12 10.55 7.53 14.94; Si16 10.15 10.97 15.08; Si24 11.18 5.53 13.96; Si28 11.08 9.36 13.67; Te145 9.96 8.78 17.07", "saddle 2": "Si7 7.99 3.75 15.52; Si8 10.18 3.77 14.71; Si11 8.27 7.50 14.74; Si12 10.31 7.20 15.75; Si16 10.32 11.23 15.01; Si24 11.08 5.78 13.99; Si28 11.09 9.48 13.73; Te145 11.65 9.39 16.36", "saddle 3": "Si7 7.76 3.63 15.49; Si8 10.10 3.98 15.02; Si11 8.33 7.09 14.86; Si12 9.80 6.07 16.39; Si16 10.21 11.28 14.77; Si24 11.01 5.73 13.83; Si28 11.22 9.38 13.84; Te145 11.85 7.63 15.61", "saddle 4": "Si7 7.86 3.72 15.40; Si8 10.22 3.97 15.04; Si11 8.29 7.04 14.86; Si12 9.47 5.75 16.55; Si16 10.21 11.25 14.78; Si24 11.11 5.70 13.81; Si28 11.21 9.34 13.88; Te145 11.67 7.50 15.60", "saddle 5": "Si7 7.98 3.77 15.05; Si8 10.38 3.96 15.17; Si11 8.27 7.01 15.13; Si12 8.91 5.11 16.79; Si16 10.22 11.28 14.76; Si24 11.13 5.70 13.86; Si28 11.22 9.40 13.82; Te145 11.44 7.59 15.55", "the path's end": "Si7 8.04 3.76 15.17; Si8 10.62 3.69 15.20; Si11 7.78 7.48 15.55; Si12 9.33 4.70 16.81; Si16 10.13 11.23 14.74; Si24 11.13 5.54 13.89; Si28 11.07 9.32 13.86; Te145 10.52 7.45 15.57"}, "notes_on_the_results": {"doubts": ["The program warned of the lowest product in HSE06-D3(BJ) (dispersion reference change)."]}, "run_times": ["relaxations with the learned potential PET-MAD and D3(BJ), 5 runs (145 atoms): 83 to 132 s each on 8 vCPUs (AMD EPYC, Intel Xeon).", "r²SCAN+rVV10 relaxation in our DFT code, with the learned potential PET-MAD choosing the steps, 10 runs (145 atoms): 53 to 201 s each on 16 vCPUs (AMD EPYC).", "r²SCAN+rVV10 single point in our DFT code, with a search for lower electronic states, 21 runs (145 atoms): 119 to 330 s each on 16 vCPUs (AMD EPYC, Intel Xeon).", "search for the step's paths with the learned potential PET-MAD and D3(BJ) (145 atoms): 7,416 s on 16 vCPUs (AMD EPYC).", "r²SCAN+rVV10 search for saddles and their ends in our DFT code, with the learned potential PET-MAD choosing the steps (145 atoms): 3,689 s on 16 vCPUs (AMD EPYC).", "rev-vdW-DF2 single point in our DFT code, with a search for lower electronic states, 2 runs (145 atoms): 72 to 317 s each on 16 vCPUs (AMD EPYC, Intel Xeon).", "RPBE single point in our DFT code, with a search for lower electronic states, 2 runs (145 atoms): 49 to 125 s each on 16 vCPUs (AMD EPYC).", "HSE06-D3(BJ) single point in our DFT code, with a search for lower electronic states (145 atoms): 22 s on one H100.", "HSE06-D3(BJ) single point in our DFT code, with a search for lower electronic states (145 atoms): 20 s on one H200.", "rev-vdW-DF2 single points on 6 structures in our DFT code, with a search for lower electronic states (145 atoms): 419 s on 16 vCPUs (AMD EPYC).", "RPBE single points on 6 structures in our DFT code, with a search for lower electronic states (145 atoms): 820 s on 16 vCPUs (Intel Xeon).", "HSE06-D3(BJ) single points on 6 structures in our DFT code, with a search for lower electronic states (145 atoms): 103 s on one H200.", "r²SCAN+rVV10 force constants by finite differences in our DFT code, 7 runs (145 atoms): 289 to 420 s each on 16 vCPUs (AMD EPYC)."]}